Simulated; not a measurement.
{"film": "amorphous Ta₂O₅", "guest": "Ir", "method": "Plane-wave PAW DFT in our DFT code, at Γ, in fixed periodic cells with one added atom of the guest. Many starts were proposed by a learned potential, and r²SCAN found every structure here, with a cutoff of 330 eV, coarse grids and a held total spin. Energies are single points at those structures, with a free spin and the program's search for lower electronic states, in r²SCAN, r²SCAN+rVV10 and PBEsol at 570 eV, and in HSE06 and DD-PBE0 at 510 eV. (The cutoffs are smooth, and the program's warnings quote their upper ends, 10% higher.) Another method may prefer another site, spin or path than r²SCAN's. DD-PBE0 is PBE0 with 1/ε∞ of exact exchange, here 0.23. A full shell with a wide gap was tested for a magnetic state only in r²SCAN. There is no spin–orbit coupling, and no thermal or zero-point term. A cell's highest filled and lowest empty Kohn–Sham levels are given where they lie at the guest, shifted for its images, which can put them outside the gap.", "cells": "The film is modelled by 6 periodic cells, with no surface, which were chosen from 8 for a low energy and a wide gap. First the learned potential PET-MAD-S 1.6 quenched them from the melt at a median rate of about 70 K/ps, with springs to keep hot anions from pairing. r²SCAN, in an earlier build of our DFT code, then aged each by keeping whichever of over 100 local disturbances lowered it, and r²SCAN+rVV10 relaxed it to zero stress. This record uses 3 of them.", "check_against_measurements": "We found no measured energy of solution or charge level to check these against. Ten ions' bonds in silica, two silicate glasses and As₂Se₃ were a mean of 3.7% from those in X-ray absorption, and mostly too long, which missed our mark of 3%. The measured ions have compensating charges nearby, which these lack, and six are in a glass of another composition.", "known_errors": "Cells scatter by a median 0.14 eV, and in 10 trials another seed's first search moved the stablest energy by a mean of 0.15 eV (each about 6% of a typical one), and at worst by 0.65 eV. In cells four times as large, 9 energies at charge +1 moved by a mean of 0.02 eV (about 1%), 16 at +2 by 0.10 eV (2%), and 10 at higher charges by 0.25 eV (5%), and at worst by 0.53 eV. About a tenth of charged sites have a potential that is centred away from the guest, and can be further off. VASP's r²SCAN, at the same structures, differed from 21 energies of solution by a mean of 0.04 eV (1.5%). A search twice as hard found a site over 0.1 eV lower for 16 of 81 charges, and ended that much higher for 3. Real films have rarer and deeper sites, and other defects, than a few small cells do, and their density may differ.", "film_alone": {"atoms_in_a_cell": {"O": 75, "Ta": 30}, "density_g_per_cm3": 7.82, "r²SCAN_permittivity_at_Γ_as_a_median_of_three_cells": {"static": 22.33, "optical": 4.35}, "gap_at_Γ_eV": {"r²SCAN": 3.74, "r²SCAN+rVV10": 3.73, "PBEsol": 3.27, "HSE06": 4.81, "DD-PBE0": 5.39}}, "definitions": "An energy of solution is that of moving one atom from its own crystal (fcc Ir, relaxed in each semilocal method on a dense mesh), or from the vacuum, to the lowest site found in a cell. Any electrons go to or from the middle of that method's gap. A real contact sets another Fermi level, and each eV higher adds the charge × 1 eV, so a negative energy needn't mean that the metal dissolves. A charge is the whole cell's, and needn't be the guest's oxidation state. Its images are corrected by Kumagai and Oba's scheme. Charges from −1 to +3 were tried. A learned potential relaxed over 100 starts in a cell, in its voids and its bonds, and at each charge r²SCAN relaxed the lowest few and some others. In cell 1 r²SCAN also started from low sites found there for Co, Au and Ru. In cell 2 r²SCAN also started from low sites found there for Sn and Ge. In cell 3 r²SCAN also started from low sites found there for W and Sc. The guest replaces no atom, so a slow reaction with the film could end lower. A charge has values only if r²SCAN leaves no loose electron, hole or spin in the film in at least half of the cells, though the film's own bonds may take up or give a pair of electrons. A level under 0 or over the gap lies in a band. Two of the film's atoms count as bonded up to 0.33 Å over their covalent radii's sum, unless both are Si, Ge, B or P and they share two or more N, O or C neighbours. A bond is listed as broken or made only if their distance also changes by over 0.5 Å, and a metal's contacts with metals, Si or Ge aren't listed.", "stablest_charge_at_mid-gap": {"r²SCAN": "+1", "r²SCAN+rVV10": "+1", "PBEsol": "+1", "HSE06": "+3", "DD-PBE0": "+3"}, "its_mean_energy_of_solution_eV": {"from_its_crystal": {"r²SCAN": 2.13, "r²SCAN+rVV10": 2.04, "PBEsol": 2.07}, "from_the_free_atom": {"r²SCAN": -4.97, "r²SCAN+rVV10": -5.54, "PBEsol": -6.3, "HSE06": -5.06, "DD-PBE0": -5.05}}, "references'_moments_μB": {"the_free_atom": 3.0}, "mean_charge_levels_over_the_valence_edge_eV": {"r²SCAN": {"+3/+2": 1.84, "+2/+1": 1.86, "+1/−1": 2.74}, "r²SCAN+rVV10": {"+3/+2": 1.8, "+2/+1": 1.86, "+1/−1": 2.74}, "PBEsol": {"+3/+1": 1.54, "+1/−1": 2.52}, "HSE06": {"+3/+1": 2.66, "+1/−1": 3.56}, "DD-PBE0": {"+3/+1": 2.93, "+1/−1": 3.83}}, "methods_agree_on": {"the_stablest_charge": false, "the_sign_from_its_crystal": true, "the_sign_from_the_free_atom": true}, "by_charge": {"−1": {"mean_from_its_crystal_eV": {"r²SCAN": 3.87, "r²SCAN+rVV10": 3.78, "PBEsol": 3.83}, "mean_from_the_free_atom_eV": {"r²SCAN": -3.23, "r²SCAN+rVV10": -3.8, "PBEsol": -4.54, "HSE06": -2.26, "DD-PBE0": -2.32}, "r²SCAN_lowest_sites": {"cell 1": {"charge_correction_in_that_eV": 0.08, "film's_bonds_changed": {"broken": {"Ta–O": 2}}, "neighbours_Å": "O 2.01, O 2.02, O 2.38, Ta 2.50, O 2.57", "guest's_Bader_charge_e": -0.07, "cell's_moment_μB": 0, "highest_filled_level": {"over_the_film's_valence_edge_eV": 2.12, "share_on_the_guest": 0.68}}, "cell 2": {"charge_correction_in_that_eV": 0.08, "film's_bonds_changed": {"broken": {"Ta–O": 1}, "made": {"Ta–O": 1}}, "neighbours_Å": "O 1.99, O 2.03, O 2.51, Ta 2.57", "guest's_Bader_charge_e": -0.04, "cell's_moment_μB": 0, "highest_filled_level": {"over_the_film's_valence_edge_eV": 1.92, "share_on_the_guest": 0.63}}, "cell 3": {"from_its_crystal_eV": 3.69, "charge_correction_in_that_eV": 0.07, "film's_bonds_changed": "none", "guest's_Bader_charge_e": -0.2, "cell's_moment_μB": 0, "highest_filled_level": {"over_the_film's_valence_edge_eV": 1.61, "share_on_the_guest": 0.53}}}}, "0": {"mean_from_its_crystal_eV": {"r²SCAN": 3.45, "r²SCAN+rVV10": 3.37, "PBEsol": 3.6}, "mean_from_the_free_atom_eV": {"r²SCAN": -3.65, "r²SCAN+rVV10": -4.21, "PBEsol": -4.77, "HSE06": -2.88, "DD-PBE0": -2.92}, "r²SCAN_lowest_sites": {"cell 1": {"from_its_crystal_eV": 3.35, "film's_bonds_changed": "none", "guest's_Bader_charge_e": 0.27, "cell's_moment_μB": 1.0, "guest's_Hirshfeld_moment_μB": 0.72, "highest_filled_level": {"over_the_film's_valence_edge_eV": 1.72, "share_on_the_guest": 0.67}, "lowest_empty_level": {"over_the_film's_valence_edge_eV": 2.97, "share_on_the_guest": 0.55}}, "cell 2": {"film's_bonds_changed": {"broken": {"Ta–O": 1}, "made": {"Ta–O": 1}}, "neighbours_Å": "O 1.94, O 2.04, O 2.33", "guest's_Bader_charge_e": 0.29, "cell's_moment_μB": 1.0, "guest's_Hirshfeld_moment_μB": 0.74, "highest_filled_level": {"over_the_film's_valence_edge_eV": 1.2, "share_on_the_guest": 0.53}, "lowest_empty_level": {"over_the_film's_valence_edge_eV": 2.6, "share_on_the_guest": 0.59}}, "cell 3": {"from_its_crystal_eV": 3.4, "film's_bonds_changed": "none", "neighbours_Å": "O 1.91, O 1.97, Ta 2.54, Ta 2.98, Ta 3.08", "guest's_Bader_charge_e": 0.12, "cell's_moment_μB": 1.0, "guest's_Hirshfeld_moment_μB": 0.77, "highest_filled_level": {"over_the_film's_valence_edge_eV": 1.22, "share_on_the_guest": 0.54}, "lowest_empty_level": {"over_the_film's_valence_edge_eV": 2.65, "share_on_the_guest": 0.64}, "atoms_within_3.6_Å_of_the_guest_xyz": "O 0.32 0.71 -1.74; O -0.39 -1.17 1.53; Ta -1.16 -2.26 -0.10; O -1.11 -1.42 -2.03; Ta -0.52 0.37 2.81; O 2.55 -0.91 1.03; Ta 2.13 -2.06 -0.37; O 1.32 0.95 2.61; Ta 2.62 1.06 1.21; O 1.76 -1.34 -2.20; O 0.54 -3.06 -0.51; O -0.30 3.09 -0.77; O -2.37 0.47 2.24; Ta -0.66 2.29 -2.43; O 2.01 2.74 0.63; Ta 0.20 -0.67 -3.42; O -2.87 -1.91 0.99"}}}, "+1": {"mean_from_its_crystal_eV": {"r²SCAN": 2.13, "r²SCAN+rVV10": 2.04, "PBEsol": 2.07}, "mean_from_the_free_atom_eV": {"r²SCAN": -4.97, "r²SCAN+rVV10": -5.54, "PBEsol": -6.3, "HSE06": -4.56, "DD-PBE0": -4.59}, "r²SCAN_lowest_sites": {"cell 1": {"from_its_crystal_eV": 1.81, "charge_correction_in_that_eV": 0.04, "film's_bonds_changed": {"broken": {"Ta–O": 6}, "made": {"Ta–O": 8}}, "neighbours_Å": "O 1.94, O 2.01, O 2.02, O 2.08, Ta 2.53, O 2.64", "guest's_Bader_charge_e": 0.81, "cell's_moment_μB": 0, "highest_filled_level": {"over_the_film's_valence_edge_eV": 1.62, "share_on_the_guest": 0.65}, "atoms_within_3.6_Å_of_the_guest_xyz": "O 1.13 -1.56 -0.25; O 1.62 1.15 0.33; O -1.41 -1.27 -0.71; O -1.29 1.45 0.74; Ta -2.50 0.28 -0.23; Ta 1.14 1.88 -1.45; O -0.04 0.00 2.64; O -0.21 3.04 -0.83; O -1.10 -2.35 1.86; O 1.72 0.66 -2.92"}, "cell 2": {"charge_correction_in_that_eV": 0.05, "film's_bonds_changed": {"made": {"Ta–O": 3}}, "neighbours_Å": "O 2.01, O 2.03, O 2.04, O 2.08, Ta 2.47, O 2.56", "guest's_Bader_charge_e": 0.78, "cell's_moment_μB": 0, "highest_filled_level": {"over_the_film's_valence_edge_eV": 1.11, "share_on_the_guest": 0.55}, "atoms_within_3.6_Å_of_the_guest_xyz": "O 1.97 0.24 -0.30; O -0.18 -0.54 -1.95; O 0.22 0.74 1.90; O -2.04 0.34 0.23; Ta 0.80 2.30 0.41; O -0.32 -2.37 0.91; Ta -1.45 0.93 -2.00; O -0.91 2.56 -1.05; O 1.96 -2.06 -1.54; Ta 1.23 -3.07 -0.08"}, "cell 3": {"from_its_crystal_eV": 1.88, "charge_correction_in_that_eV": 0.07, "film's_bonds_changed": {"broken": {"Ta–O": 1}, "made": {"Ta–O": 1}}, "guest's_Bader_charge_e": 0.73, "cell's_moment_μB": 0, "highest_filled_level": {"over_the_film's_valence_edge_eV": 1.58, "share_on_the_guest": 0.6}}}}, "+2": {"mean_from_its_crystal_eV": {"r²SCAN": 2.14, "r²SCAN+rVV10": 2.05, "PBEsol": 2.24}, "mean_from_the_free_atom_eV": {"r²SCAN": -4.96, "r²SCAN+rVV10": -5.53, "PBEsol": -6.14, "HSE06": -4.75, "DD-PBE0": -4.76}, "r²SCAN_lowest_sites": {"cell 1": {"from_its_crystal_eV": 1.8, "charge_correction_in_that_eV": 0.22, "film's_bonds_changed": {"broken": {"Ta–O": 5}, "made": {"Ta–O": 8}}, "neighbours_Å": "O 1.93, O 1.99, O 2.02, O 2.08, O 2.32", "guest's_Bader_charge_e": 1.14, "cell's_moment_μB": 1.0, "guest's_Hirshfeld_moment_μB": 0.71, "highest_filled_level": {"over_the_film's_valence_edge_eV": 0.81, "share_on_the_guest": 0.54}, "lowest_empty_level": {"over_the_film's_valence_edge_eV": 2.23, "share_on_the_guest": 0.59}, "atoms_within_3.6_Å_of_the_guest_xyz": "O 1.13 -1.54 -0.31; O -1.38 -1.17 -0.83; O 1.61 1.20 0.13; O -1.34 1.48 0.59; O 0.01 0.03 2.32; Ta -2.55 0.34 -0.39; Ta 1.15 1.96 -1.66; O -1.09 -2.34 1.68; O -0.25 3.01 -1.02; O 1.63 0.63 -3.06"}, "cell 2": {"charge_correction_in_that_eV": 0.14, "film's_bonds_changed": "none", "neighbours_Å": "O 2.01, O 2.01, O 2.10, O 2.13, O 2.46", "guest's_Bader_charge_e": 1.05, "cell's_moment_μB": 1.0, "guest's_Hirshfeld_moment_μB": 0.76, "highest_filled_level": {"over_the_film's_valence_edge_eV": 1.16, "share_on_the_guest": 0.59}, "lowest_empty_level": {"over_the_film's_valence_edge_eV": 2.63, "share_on_the_guest": 0.62}}, "cell 3": {"from_its_crystal_eV": 2.04, "charge_correction_in_that_eV": 0.27, "film's_bonds_changed": {"broken": {"Ta–O": 1}, "made": {"Ta–O": 1}}, "neighbours_Å": "O 1.90, O 1.93, O 2.02, O 2.14", "guest's_Bader_charge_e": 1.04, "cell's_moment_μB": 1.0, "guest's_Hirshfeld_moment_μB": 0.68, "highest_filled_level": {"over_the_film's_valence_edge_eV": 0.48, "share_on_the_guest": 0.6}, "lowest_empty_level": {"over_the_film's_valence_edge_eV": 1.8, "share_on_the_guest": 0.57}}}}}, "run_times": ["the guest's starting places, by geometry alone, 3 runs: 7 to 8 s each on 4 vCPUs (Intel Xeon).", "relaxations with a learned potential, and not DFT, 30 runs (106 atoms): 5 to 19 s each on one shared H100.", "relaxations at each charge, in r²SCAN at the searches' cutoff, in our DFT code, 3 runs (106 atoms): 228 to 251 s each on one H100.", "relaxations at each charge, in r²SCAN at the searches' cutoff, in our DFT code, 15 runs (106 atoms): 608 to 1,768 s each on 4 vCPUs (AMD EPYC 9755).", "relaxations of the film with the guest taken out, in r²SCAN at the searches' cutoff, in our DFT code, 5 runs (105 atoms): 167 to 1,161 s each on 4 vCPUs (AMD EPYC 9755, Intel Xeon).", "single points in r²SCAN, with the search for lower states, in our DFT code, 5 runs (105 atoms): 129 to 442 s each on 8 vCPUs (AMD EPYC 9755, Intel Xeon).", "single points in r²SCAN, then r²SCAN+rVV10, then PBEsol, with the search for lower states, in our DFT code, 18 runs (105 to 106 atoms): 105 to 1,759 s each on 8 vCPUs (AMD EPYC, AMD EPYC 9755, Intel Xeon).", "single points in HSE06, then DD-PBE0, with the search for lower states, in our DFT code, 3 runs (105 atoms): 15 to 18 s each on one H200.", "single points in HSE06, then DD-PBE0, with the search for lower states, in our DFT code, 15 runs (106 atoms): 32 to 52 s each on one H100.", "the free atom in r²SCAN, in our DFT code (1 atoms): 272 s on 8 vCPUs (AMD EPYC).", "the free atom in r²SCAN+rVV10, in our DFT code (1 atoms): 353 s on 8 vCPUs (AMD EPYC).", "the free atom in PBEsol, in our DFT code (1 atoms): 389 s on 8 vCPUs (AMD EPYC).", "the free atom in HSE06, in our DFT code (1 atoms): 138 s on 8 vCPUs (AMD EPYC).", "the free atom in DD-PBE0, in our DFT code (1 atoms): 111 s on 8 vCPUs (AMD EPYC).", "the guest's own crystal, relaxed in r²SCAN, in our DFT code (1 atoms): 13 s on 8 vCPUs (AMD EPYC).", "the guest's own crystal, relaxed in r²SCAN+rVV10, in our DFT code (1 atoms): 15 s on 8 vCPUs (AMD EPYC).", "the guest's own crystal, relaxed in PBEsol, in our DFT code (1 atoms): 10 s on 8 vCPUs (AMD EPYC)."]}